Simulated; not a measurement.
{"title": "A matched pair for the selective deposition of Ru: Ru(acac)₃, with no inhibitor, on oxidised Mo and on Si₃N₄", "precursor": "Ru(acac)₃ [tris(acetylacetonato)ruthenium]", "co-reactant": "H₂ [hydrogen]", "series": ["Selective deposition: Ru(acac)₃ [tris(acetylacetonato)ruthenium], with no inhibitor, on two surfaces. The first is each member in turn, and the second is amorphous Si₃N₄ with 4.3 NH₂ and 4.3 NH per nm²"], "method": "Plane-wave PAW DFT, on periodic slabs. Learned potentials quenched any glass and proposed the poses and paths, and r²SCAN+rVV10 refined the lowest, so it gives the structures, bond lengths and charges. The other functionals' energies are single points on those structures, with hybrids only where the slab has a gap. A lower pose or path may exist, and only a few sorts of first reaction were searched.", "known_errors": "Such calculations failed our test of whether they predict a measured selectivity. A kinetic rule, which we fixed beforehand, turned their energies into a call of growth on one surface, on the other, or with no selectivity. It was right for 22 of 50 published cases (44%), where always saying “no selectivity” is right for 25. Of the 25 selective cases it got 6 and had 3 backwards, and it called 9 of the other 25 selective. Where all the functionals agreed it was right for 19 of 38. On 24 further cases it got 11, as does that same guess. This tests the slabs, the energies and that rule together, and says nothing of any one energy's accuracy. The simpler comparisons of rates that are given here weren't tested themselves, and neither they nor the methods' agreement should be read as a forecast of whether or where a film grows. Each surface is one small, ideal patch, which is taken to stay as it is. A rate is that of the most reactive site that was found, however scarce, so a face with few such sites can seem as reactive as one with many. Steps, grain boundaries, dirt, later reactions, the precursor's decomposition in the gas and the growth of nuclei are left out, so a ratio of first steps' rates isn't a film's selectivity. This method's transition states missed our check against measurements: r²SCAN+rVV10 put 18 of 19, mostly of small molecules on silicon and metals, lower against the gas than experiments do, and was off by 0.38 eV on average (76% of their mean size, or 3.7 decades in a rate at 250 °C), and rev-vdW-DF2 by 0.30 eV (59%). A second check judged r²SCAN+rVV10's mean errors by pass marks that we fixed beforehand. Its measurements are mostly of small molecules, and its desorptions mostly of weakly bound ones, near 200 K. The 55 free-energy barriers to desorption from metals were 22% off, mostly too high, which passes, but is no better than guessing one value for all (rev-vdW-DF2 was 30% off, mostly too low, and misses). Without Au and Ag r²SCAN+rVV10's error is 32%, which would miss. The 31 on bare oxides and graphite were 18% off, which passes (rev-vdW-DF2 was 29% off, and misses). The 20 prefactors of desorption were 1.5 decades off, mostly too high, which only just passes, but is no better than guessing one value for all. The 16 free-energy barriers to a first reaction on metals were 26% off, mostly too low, which misses (rev-vdW-DF2 was 26% off, mostly too low, and misses). The 14 free-energy barriers to a layer's decomposition on metals were 51% off, mostly too high, which misses, and is no better than guessing one value for all (rev-vdW-DF2 was 50% off, and misses). The worst was four times too high, in a perfect layer that left its fragments no free site, and 3 more layers gave no value. The 10 chances that a precursor reacts at a collision were 4.2 decades off, too high in 8, which misses, and is no better than guessing one value for all (rev-vdW-DF2 was 4.0 decades off, too high in 8, and misses). About half of those references are our estimates from the dose that saturates a face, whereas the calculation is for its best site. The 12 chances that H₂ or CH₄ reacts at a collision with a metal were 1.6 decades off, too high in 12, which passes (rev-vdW-DF2 was 1.0 decades off, too high in 10, and passes). The 43 full layers' densities were 27% off, which misses. On metals the outcome was right for 42 of 43 molecules that react on heating, and 18 of 27 that leave whole, which misses. Another 5 of its slowest cases hadn't ended. No rate was checked for a precursor of Mo, Ru or Hf, on a native oxide, or for any precursor on a layer. The Si₃N₄ slab isn't in its lowest form. The values here count from the slab as it was prepared, unless they say otherwise.", "definitions": "Energies are electronic ones, in eV, with no zero-point term. A binding energy, a top and a reaction energy count from the surface and the molecule apart, and are negative where they lie lower. A reaction's top is its highest saddle, or what stands in for one, and its products may lie higher still. Its barrier is that top above the whole molecule's bound state, as it's given. No barrier was searched between that state and the gas or a path's start, so the desorption barrier is taken as the binding's size. A reaction's values are those of the site where its path was followed, and its product may lie lower at another. A table of the fastest reaction's rates takes each method's own fastest at each temperature. A star marks what is bound to the surface, and ·H a molecule or ligand that has taken up a hydrogen.", "rates": {"about": "Rates are by transition-state theory, from each named method's energies on r²SCAN+rVV10's structures, with a value for each temperature. The spread is the range of the methods' logarithms. rev-vdW-DF2 and optB88-vdW are close kin, so their agreement shows little. Gases are ideal, with their translation, rigid rotation, symmetry number and spin. Calculated vibrations are r²SCAN+rVV10's harmonic ones, of the whole molecule and of the surface's light atoms that it engages. A small imaginary one counts as real, and any under 50 cm⁻¹ is raised to that. Estimated vibrations come from a rule of ours, which turns a gas's rigid motions into soft vibrations and is fitted to calculated ones, so their prefactors are only typical ones. On 919 calculated states, most of them outside that fit, it misses the free energy's thermal part by 12% on average (about 13-fold in a rate at 280 °C), and by far more with bulky ligands, so it's shifted to match a like calculated state where there is one. Every site is taken to cover 0.2 nm², to match the calculated one, to ignore its neighbours and to trap each molecule that strikes it while it's empty. Desorption follows from that by detailed balance. “At once” marks a constant over kT/h, about 10¹³ s⁻¹, where this theory fails and no spread is given. A reaction's rate is how fast an unreacted site is converted for good, if that were its only reaction. A product can fall back until its by-product leaves, or until a further step uses it up, which is assumed to take a second. Only the time that a site spends unreacted is counted, so a rate can exceed that step's. The rate includes the wait for a molecule, so it can't exceed the collisions, and methods that all reach that limit may still differ on the barrier. Tunnelling, other conformers and a weakly bound molecule's free gliding are left out, so the spread isn't the whole error. These are single steps on an ideal face, and not rates of growth.", "celsius": [150, 250, 350], "pressures_Pa": {"co-reactant": 100}}, "surfaces": {"oxidised Mo": {"is": "amorphous MoO₃ with 4.1 OH per nm² (a model of molybdenum's native oxide)", "note": "This is one patch of 1.5 nm² of one glass, whose sites differ from each other and from other patches'. It has a hollow about 5 Å deep. All of its Mo is Mo(VI), where a real native oxide has lower oxides and the metal beneath it, which can take or give electrons.", "slab's_band_edges_from_the_vacuum_eV": {"r²SCAN+rVV10": {"highest_filled": -8.36, "lowest_empty": -6.07}, "HSE06-D3(BJ)": {"highest_filled": -9.15, "lowest_empty": -5.84}}}, "Si₃N₄": {"is": "amorphous Si₃N₄ with 4.3 NH₂ and 4.3 NH per nm²", "note": "This is one patch of 1.2 nm² of one glass, whose sites differ from each other and from other patches'. Its top has tetrahedra that share an edge, which may be unusually reactive.", "slab's_band_edges_from_the_vacuum_eV": {"r²SCAN+rVV10": {"highest_filled": -4.53}, "HSE06-D3(BJ)": {"highest_filled": -5.15, "lowest_empty": -0.75}}}}, "precursor_on_the_clean_surfaces": {"oxidised Mo": {"cell": "1.46 nm², 105 atoms before the gas, 1×1 k-points and 540 eV", "doubts": ["Some of these results are doubtful; see the notes after them."], "whole_molecule": {"held_by": "its charge, as an ion, with no bond or hydrogen bond, going by distances", "shortest_distances_Å": {"its C to the face's O": 2.74}, "bader_charge_of_the_bound_molecule_e": 0.98, "binding_energy_eV": {"r²SCAN+rVV10": -1.81, "rev-vdW-DF2": -1.5, "optB88-vdW": -2.0, "HSE06-D3(BJ)": -1.94, "spread": "0.50 eV (28%)"}, "vibrations": "calculated"}, "fastest_reaction_by_r²SCAN+rVV10_at_250_C": {"equation": "O–H* + Ru(acac)₃ → O–Ru(acac)₂* + Hacac", "doubts": ["Some of these results are doubtful; see the notes after them."], "sort": "exchange of its acac with the face's O–H", "lengths_at_its_top_Å": {"O–H, parting": 1.27, "H–O, forming": 1.17, "Ru–O, forming": 2.03}, "barrier_eV": {"rev-vdW-DF2": 0.94, "optB88-vdW": 0.93, "HSE06-D3(BJ)": 1.42}, "top_eV": {"rev-vdW-DF2": -0.57, "HSE06-D3(BJ)": -0.52}, "vibrations": "calculated and estimated", "notes_on_the_results": {"doubts": ["A constrained structure stands in for its transition state, so its rate is rough."]}}, "note_on_the_rates": "They take the molecule to wait as the bound ion, whose coverage isn't known. An empty site's rate, which is an upper limit, has a log10 of 1.1 at 250 °C in r²SCAN+rVV10.", "notes_on_the_results": {"doubts": ["In r²SCAN+rVV10 both the bound molecule and the face have gained spin, so an electron has probably moved between them, and the binding includes that.", "The bound molecule is an ion, with a Bader charge of +1.0 e and no bond to the face.", "D3's coefficients for Mo switch near these structures, by a step of about 0.18 eV for each such atom, so HSE06-D3(BJ)'s values are less sure."]}}, "Si₃N₄": {"cell": "2.33 nm², 210 atoms before the gas, 1×1 k-points and 540 eV", "doubts": ["Some of these results are doubtful; see the notes after them."], "whole_molecule": {"held_by": "1 hydrogen bond between its O and the face's H", "shortest_distances_Å": {"its O to the face's H": 2.14}, "bader_charge_of_the_bound_molecule_e": -0.03, "binding_energy_eV": {"r²SCAN+rVV10": -1.18, "rev-vdW-DF2": -0.99, "optB88-vdW": -1.36, "HSE06-D3(BJ)": -1.31, "spread": "0.37 eV (31%)"}, "vibrations": "calculated", "desorption": {"log10_rate_constant_per_second": {"r²SCAN+rVV10": [7.5, 11.6], "rev-vdW-DF2": [9.8, 11.8, "at once"], "optB88-vdW": [5.4, 8.3, 10.2], "HSE06-D3(BJ)": [5.9, 8.7, 10.5]}}}, "fastest_reaction_by_r²SCAN+rVV10_at_250_C": {"equation": "N–H* + Ru(acac)₃ → N–Ru(acac)₂* + Hacac", "sort": "exchange of its acac with the face's N–H", "lengths_at_its_top_Å": {"N–H, parting": 1.03, "H–O, forming": 1.74, "Ru–N, forming": 2.65}, "barrier_eV": {"r²SCAN+rVV10": 1.64, "rev-vdW-DF2": 1.6, "optB88-vdW": 1.5, "HSE06-D3(BJ)": 1.66, "spread": "0.16 eV (10%)"}, "top_eV": {"r²SCAN+rVV10": 0.45, "rev-vdW-DF2": 0.61, "optB88-vdW": 0.15, "HSE06-D3(BJ)": 0.35, "spread": "0.46 eV (102%)"}, "the_same_with_the_product_settled_to_a_lower_form_which_the_rates_do_not_use_eV": {"r²SCAN+rVV10": 0.0, "rev-vdW-DF2": -0.03, "optB88-vdW": -0.18, "HSE06-D3(BJ)": -0.25, "spread": "0.25 eV"}, "desorption_barrier_of_the_by_product_eV": {"r²SCAN+rVV10": 1.43, "rev-vdW-DF2": 1.29, "optB88-vdW": 1.54, "HSE06-D3(BJ)": 1.27, "spread": "0.27 eV (19%)"}, "vibrations": "calculated"}, "notes_on_the_results": {"doubts": ["D3's coefficients for Ru switch near these structures, by a step of about 0.13 eV for each such atom, so HSE06-D3(BJ)'s values are less sure."]}}}, "co_reactant_on_the_clean_surface": {"oxidised Mo": {"cell": "1.46 nm², 105 atoms before the gas, 1×1 k-points and 540 eV", "doubts": ["Some of these results are doubtful; see the notes after them."], "whole_molecule": {"held_by": "no bond or hydrogen bond, going by distances", "shortest_distances_Å": {"its H to the face's H": 2.06}, "bader_charge_of_the_bound_molecule_e": 0.01, "binding_energy_eV": {"r²SCAN+rVV10": -0.12, "rev-vdW-DF2": -0.12, "optB88-vdW": -0.14, "HSE06-D3(BJ)": -0.16, "ωB97M-V": -0.12, "spread": "0.04 eV (33%)"}, "vibrations": "calculated", "desorption": {"log10_rate_constant_per_second": {"r²SCAN+rVV10": ["at once", "at once", "at once"], "rev-vdW-DF2": ["at once", "at once", "at once"], "optB88-vdW": [12.8, 12.9], "HSE06-D3(BJ)": [12.6, 12.7, 12.8], "ωB97M-V": ["at once", "at once", 13.1]}}}, "fastest_reaction_by_r²SCAN+rVV10_at_250_C": {"equation": "OH* + H₂ → H* + H₂O", "doubts": ["Its top is the highest structure on the lowest way through all that DFT's search calculated, and may be no true saddle.", "Some of these results are doubtful; see the notes after them."], "sort": "condensation of its H–H with the face's O–H group", "lengths_at_its_top_Å": {"H–O, forming": 1.22, "Mo–H, forming": 2.0}, "barrier_eV": {"r²SCAN+rVV10": 1.15, "rev-vdW-DF2": 1.14, "optB88-vdW": 1.17, "ωB97M-V": 1.41}, "top_eV": {"r²SCAN+rVV10": 1.03, "rev-vdW-DF2": 1.02, "optB88-vdW": 1.03, "HSE06-D3(BJ)": 0.94, "ωB97M-V": 1.29, "spread": "0.35 eV (34%)"}, "reaction_energy_with_the_by_product_in_the_gas_eV": {"r²SCAN+rVV10": 1.98, "rev-vdW-DF2": 1.87, "optB88-vdW": 1.92, "HSE06-D3(BJ)": 1.58, "ωB97M-V": 1.69, "spread": "0.40 eV (20%)"}, "desorption_barrier_of_the_by_product_eV": {"r²SCAN+rVV10": 1.81, "rev-vdW-DF2": 1.64, "optB88-vdW": 1.67, "HSE06-D3(BJ)": 1.67, "ωB97M-V": 1.6, "spread": "0.21 eV (12%)"}, "vibrations": "calculated", "log10_prefactor_per_second_at_250_C": 10.7, "notes_on_the_results": {"doubts": ["An approximate top stands in for its transition state, so its rate is rough."]}}, "log10_rate_of_the_fastest_reaction_per_site_per_second": {"rev-vdW-DF2": [-14.7, -11.6, -8.6], "optB88-vdW": [-15.0, -12.1, -9.0], "HSE06-D3(BJ)": [-11.1, -8.8, -6.3], "ωB97M-V": [-13.1, -7.5]}, "other_reactions": [{"equation": "H₂ → H* + H*", "doubts": ["Some of these results are doubtful; see the notes after them."], "r²SCAN+rVV10": {"top_eV": 1.52, "reaction_energy_eV": 1.02}, "notes_on_the_results": {"doubts": ["At 250 °C its product mostly falls back.", "Its reaction energy is that of a lower form of the product, to which no way was calculated."]}}], "notes_on_the_results": {"doubts": ["D3's coefficients for Mo switch near these structures, by a step of about 0.18 eV for each such atom, so HSE06-D3(BJ)'s values are less sure."]}}}, "co_reactant_on_what_the_precursor_leaves_at_250_C": {"oxidised Mo": {"cell": "1.46 nm², 133 atoms before the gas, 1×1 k-points and 540 eV", "doubts": ["Some of these results are doubtful; see the notes after them."], "whole_molecule": {"held_by": "no bond or hydrogen bond, going by distances", "shortest_distances_Å": {"its H to the face's Mo": 3.57}, "bader_charge_of_the_bound_molecule_e": 0.0, "binding_energy_eV": {"r²SCAN+rVV10": -0.07, "rev-vdW-DF2": -0.08, "optB88-vdW": -0.11, "HSE06-D3(BJ)": -0.1, "spread": "0.04 eV"}, "vibrations": "calculated", "desorption": {"log10_prefactor_per_second_at_250_C": 12.4, "log10_rate_constant_per_second": {"r²SCAN+rVV10": [12.6, 12.6], "optB88-vdW": [12.1, 12.2, 12.2], "HSE06-D3(BJ)": [12.2, 12.3, 12.3]}}}, "fastest_reaction_by_r²SCAN+rVV10_at_250_C": {"equation": "Ru(acac)₂* + H₂ → RuH(acac)* + Hacac", "doubts": ["Some of these results are doubtful; see the notes after them."], "sort": "transfer of its hydrogen to the fragment's acac", "lengths_at_its_top_Å": {"H–H, parting": 0.78, "H–O, forming": 2.17, "Ru–H, forming": 1.94}, "barrier_eV": {"r²SCAN+rVV10": 1.43, "rev-vdW-DF2": 1.49, "optB88-vdW": 1.43, "HSE06-D3(BJ)": 1.48, "spread": "0.06 eV (4%)"}, "top_eV": {"r²SCAN+rVV10": 1.36, "rev-vdW-DF2": 1.41, "optB88-vdW": 1.32, "HSE06-D3(BJ)": 1.38, "spread": "0.09 eV (7%)"}, "reaction_energy_with_the_by_product_in_the_gas_eV": {"r²SCAN+rVV10": 2.08, "rev-vdW-DF2": 1.96, "optB88-vdW": 2.18, "HSE06-D3(BJ)": 1.76, "spread": "0.42 eV (20%)"}, "the_same_with_the_product_settled_to_a_lower_form_which_the_rates_do_not_use_eV": {"r²SCAN+rVV10": 0.98, "optB88-vdW": 1.28, "HSE06-D3(BJ)": 0.81}, "vibrations": "calculated", "notes_on_the_results": {"doubts": ["Its rate has the by-product leave before the product takes its settled form. If the two go together, the reaction may last more readily than its rate says, by up to 1.2 decades in r²SCAN+rVV10 at 250 °C."]}}, "log10_rate_of_the_fastest_reaction_per_site_per_second": {"r²SCAN+rVV10": [-13.6, -11.5, -8.7], "rev-vdW-DF2": [-14.2, -11.0, -8.5], "optB88-vdW": [-13.5, -12.4, -9.3], "HSE06-D3(BJ)": [-13.8, -10.5, -8.3], "spread": [0.7, 1.9, 1.0]}, "notes_on_the_results": {"doubts": ["D3's coefficients for Mo switch near these structures, by a step of about 0.17 eV for each such atom, so HSE06-D3(BJ)'s values are less sure."]}}, "Si₃N₄": {"cell": "2.33 nm², 238 atoms before the gas, 1×1 k-points and 540 eV", "doubts": ["Some of these results are doubtful; see the notes after them."], "whole_molecule": {"held_by": "no bond or hydrogen bond, going by distances", "shortest_distances_Å": {"its H to the face's C": 2.79}, "bader_charge_of_the_bound_molecule_e": 0.0, "binding_energy_eV": {"r²SCAN+rVV10": -0.1, "rev-vdW-DF2": -0.08, "optB88-vdW": -0.11, "HSE06-D3(BJ)": -0.1, "spread": "0.03 eV (30%)"}, "vibrations": "calculated", "desorption": {"log10_prefactor_per_second_at_250_C": 12.8, "log10_rate_constant_per_second": {"r²SCAN+rVV10": [12.7, 12.8, 12.8], "rev-vdW-DF2": [12.9, 12.9, 12.8], "optB88-vdW": [12.6, 12.6], "HSE06-D3(BJ)": [12.6, 12.7, 12.7]}}}, "fastest_reaction_by_r²SCAN+rVV10_at_250_C": {"equation": "Ru(acac)₂* + H₂ → RuH(acac)* + Hacac", "doubts": ["Its top is the highest structure on the lowest way through all that DFT's search calculated, and may be no true saddle.", "Some of these results are doubtful; see the notes after them."], "sort": "transfer of its hydrogen to the fragment's acac", "lengths_at_its_top_Å": {"H–H, parting": 1.02, "H–O, forming": 1.21, "Ru–H, forming": 1.73}, "barrier_eV": {"r²SCAN+rVV10": 1.21, "rev-vdW-DF2": 1.22, "optB88-vdW": 1.26, "HSE06-D3(BJ)": 1.19, "spread": "0.07 eV (6%)"}, "top_eV": {"r²SCAN+rVV10": 1.11, "rev-vdW-DF2": 1.13, "optB88-vdW": 1.15}, "reaction_energy_with_the_by_product_in_the_gas_eV": {"r²SCAN+rVV10": 1.41, "rev-vdW-DF2": 1.31, "optB88-vdW": 1.58}, "vibrations": "calculated", "log10_prefactor_per_second_at_250_C": 10.1, "notes_on_the_results": {"doubts": ["An approximate top stands in for its transition state, so its rate is rough."]}}, "log10_rate_of_the_fastest_reaction_per_site_per_second": {"r²SCAN+rVV10": [-10.3, -7.7, -6.0], "rev-vdW-DF2": [-10.6, -7.9, -6.1], "optB88-vdW": [-10.9, -8.1, -6.3], "HSE06-D3(BJ)": [-7.4, -5.7]}, "notes_on_the_results": {"doubts": ["D3's coefficients for Ru switch near these structures, by a step of about 0.12 eV for each such atom, so HSE06-D3(BJ)'s values are less sure."]}}}, "comparison": {"about": "These are calculated steps on ideal slabs, and no forecast of whether or where a film grows, even where the methods agree. A rule that we built on such steps called 22 of 50 published cases of selective deposition rightly (44%), where always saying “no selectivity” gets 25. What follows comes from the same states as the rates above. The precursor's uptake is how often an empty site gains it for at least a second. Where the bound molecule stays that long, every collision is assumed to count, less any that a calculated saddle before that state turns back. Otherwise it's the collisions times the chance of its likeliest reaction that leaves its central atom there. It has a range where a product can fall back or carry that atom off, or where the whole molecule, if it ignored its neighbours, would fill most sites but leaves within a second, as the further step that uses that state up takes a second or no time. Where r²SCAN+rVV10 has a by-product leave within that second, its calculated exit is the further step, and gives no range.", "log10_of_the_precursor's_uptake_on_oxidised Mo_over_that_on_Si₃N₄": {"r²SCAN+rVV10": [14.2, "10.0 to 13.0"], "rev-vdW-DF2": ["12.3 to 16.0", 9.6, 7.8], "optB88-vdW": [10.5, 9.7], "HSE06-D3(BJ)": [12.9, "6.7 to 11.9", 5.3]}, "at_250_C": "By r²SCAN+rVV10, on oxidised Mo the precursor is taken up by reacting (O–H* + Ru(acac)₃ → O–Ru(acac)₂* + Hacac), at very roughly 10^1 s⁻¹, or at about 10^4 s⁻¹ if the whole molecule, which is held as an ion, perhaps only one to a cell, but leaves within a second, is used up at once. On oxidised Mo the top is no saddle, so the rate is rough. On Si₃N₄ the precursor is taken up by reacting (N–H* + Ru(acac)₃ → N–Ru(acac)₂* + Hacac), at about 10^-9 s⁻¹. Its calculated uptake is at least tenfold faster on oxidised Mo by all 4 methods."}, "run_times": {"about": "Measured hours of all the calculations that this pair draws on, most of which other records share. A card is a GPU.", "programs": ["dft", "dft", "PET-MAD-S 1.6.0", "simple-dftd3 1.7"], "r²SCAN+rVV10": {"core_hours": 2373.42}, "rev-vdW-DF2": {"core_hours": 51.45}, "optB88-vdW": {"core_hours": 47.21}, "HSE06-D3(BJ)": {"core_hours": 219.26, "card_hours": 0.09}, "ωB97M-V": {"core_hours": 55.3, "card_hours": 0.18}, "searches, and other runs": {"core_hours": 500.01, "card_hours": 0.33}}}